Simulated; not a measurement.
{"formula": "BaAg2SnS4", "space_group": "I222", "property": "dielectric response", "method": {"name": "r²SCAN perturbation theory, at 0 K", "program": "dft"}, "notes": ["In our tests on crystals that have gaps under 1.5 eV and no Pb or Bi, the electronic permittivity was up to 40% off.", "The indices and the reflectance, at normal incidence, hold well below the gap and above the vibrations, and the polarisability is by Clausius and Mossotti's relation. A single permittivity is a mean over directions, and the single index and the reflectance follow from the mean electronic permittivity. The principal indices are listed lowest first, and the birefringence is their spread.", "Tensors have x along a and y in the plane of a and b, and a Born tensor is that of the atom at its site's listed position, with a row for each direction of the field.", "The listed frequencies are harmonic, at Γ and transverse, with each degenerate set given once. Stability away from Γ wasn't calculated.", "The static permittivity is for a cell that keeps its shape, so it leaves out any part from a piezoelectric strain.", "The values leave out spin–orbit coupling.", "The remaining notes are on the crystal's structure and ground state.", "r²SCAN puts Cu's and Ag's filled d levels too high, so such a compound's gap is typically 0.6 to 1.1 eV too narrow, and can close."], "caution": "Some of these results are doubtful; see the notes after them.", "values": {"static_permittivity": 12.0, "electronic_permittivity": 5.96, "ionic_permittivity": 6.08, "refractive_index": 2.44, "principal_refractive_indices": [2.319, 2.459, 2.54], "birefringence": 0.222, "reflectance_below_the_gap": 0.175, "electronic_polarisability_Å3_per_formula_unit": 30.2, "static_permittivity_tensor": [[11.4, 0, 0], [0, 14.7, 0], [0, 0, 9.98]], "electronic_permittivity_tensor": [[6.45, 0, 0], [0, 6.05, 0], [0, 0, 5.38]], "born_charges_e": [{"site": "Ag", "mean": 0.98, "tensor": [[1.19, 0.06, 0], [0.21, 1.2, 0], [0, 0, 0.56]]}, {"site": "Ba", "mean": 2.82, "tensor": [[2.41, 0, 0], [0, 3.01, 0], [0, 0, 3.04]]}, {"site": "Sn", "mean": 3.09, "tensor": [[3.37, 0, 0], [0, 2.62, 0], [0, 0, 3.27]]}, {"site": "S", "mean": -1.97, "tensor": [[-2.04, 0.51, -0.09], [0.33, -2.01, 0.27], [0.02, 0.27, -1.86]]}], "infrared_active_frequencies_cm-1": [46, 53, 54, 57, 68, 86, 99, 117, 142, 146, 176, 232, 255, 257, 343, 346, 348], "permittivity_that_each_adds": [0.04, 0.51, 0.04, 0.53, 1.53, 0.0, 0.49, 0.02, 0.55, 0.4, 0.84, 0.04, 0.32, 0.3, 0.13, 0.14, 0.21], "other_optical_frequencies_cm-1": [59, 161, 213, 330], "highest_polar_longitudinal_frequency_cm-1": 368}, "structure": {"cell": {"a": 6.862, "b": 7.232, "c": 8.188}, "sites": [["Ag", "4i", 0, 0, 0.3134], ["Ba", "2b", 0.5, 0, 0], ["Sn", "2d", 0, 0.5, 0], ["S", "8k", 0.2031, 0.3088, 0.1701]], "relaxed_in": "r²SCAN", "starting_structure": "a measured one from the Crystallography Open Database"}, "ground_state": {"method": "r²SCAN", "program": "dft", "energy_above_hull_meV_per_atom": 0, "magnetic_order": "none"}, "notes_on_the_results": {"notes": ["The k-mesh may be coarse for the vibrations. It wasn't refined further, since a small error in their forces would change the static permittivity by under 4%.", "The least direct gap is only 1.30 eV in r²SCAN, whose gaps are usually too narrow, so the electronic permittivity and the figures that follow from it may be too large. In our tests r²SCAN's ε∞ was 7% above measurement in GaAs, but 29% in Cu₂O, whose band edge has d states.", "Of the 6.08 that the ions add to the mean permittivity, 1.53 comes from the vibration at 68 cm⁻¹ (kinetic energy 45% Ba, 28% Ag and 19% S), 0.84 from that at 176 cm⁻¹ (77% S and 19% Sn) and 0.55 from that at 142 cm⁻¹ (82% S). The lowest vibration that adds 0.1 or more is at 53 cm⁻¹ (66% Ag, 12% Sn and 12% Ba), and adds 0.51. The polar vibrations' mean frequency, weighted by what each adds and taken over inverse squares, is 85 cm⁻¹.", "The lowest optical vibration's kinetic energy is 75% Ag and 21% Ba, and the highest one's 82% S and 18% Sn."], "on_the_method": {"known_error": "In our tests against measurements, in r²SCAN, electronic permittivities over 5, in transition metals' compounds, were typically 16% too high (12 crystals), and static ones under 20 in those compounds were 13% off (10, mostly measured at room temperature)."}}, "run_times": {"this_property": ["r²SCAN DFPT Γ-point phonons, permittivity and Born charges with their ground state (8 atoms, 5×5×5 k-mesh, further k-points of its own for the field's response): 50 s on 16 vCPUs (AMD EPYC)."]}}